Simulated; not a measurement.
{"formula": "UO2F2", "space_group": "R-3m", "property": "dielectric response", "method": {"name": "r²SCAN perturbation theory for the field, and r²SCAN+rVV10 finite displacements for the vibrations, at 0 K", "program": "dft", "known_error": "In our tests against measurements, in r²SCAN, electronic permittivities under 5, in transition metals' compounds, were typically 10% off (4 crystals), and static ones under 20 were 4% off (85, mostly measured at room temperature), but no tested crystal had Pa or a heavier actinide."}, "notes": ["The indices and the reflectance, at normal incidence, hold well below the gap and above the vibrations, and the polarisability is by Clausius and Mossotti's relation. A single permittivity is a mean over directions, and the single index and the reflectance follow from the mean electronic permittivity. The principal indices are listed lowest first, and the birefringence is their spread.", "Tensors have x along a and y in the plane of a and b, and a Born tensor is that of the atom at its site's listed position, with a row for each direction of the field.", "The listed frequencies are harmonic, at Γ and transverse, with each degenerate set given once. Stability away from Γ wasn't calculated.", "The values leave out spin–orbit coupling.", "The remaining notes are on the crystal's structure and ground state.", "Where empty 5f levels set the gap, that in r²SCAN+rVV10 can be far narrower than a hybrid functional's, and we haven't tested it against measurement.", "With spin–orbit coupling a gap in r²SCAN+rVV10 is usually too narrow, so it needn't be nearer the real one than the gap without."], "caution": "The crystal's structure or ground state is in some doubt; see the notes after the results.", "structure": {"cell": {"a": 4.208, "c": 14.994}, "sites": [["U", "3a", 0, 0, 0], ["O", "6c", 0, 0, 0.1166], ["F", "6c", 0, 0, 0.3361]], "relaxed_in": "r²SCAN+rVV10", "starting_structure": "a calculated one from the Materials Project"}, "values": {"static_permittivity": 6.73, "electronic_permittivity": 2.76, "ionic_permittivity": 3.97, "refractive_index": 1.66, "principal_refractive_indices": [1.641, 1.641, 1.7], "birefringence": 0.059, "reflectance_below_the_gap": 0.062, "electronic_polarisability_Å3_per_formula_unit": 6.76, "static_permittivity_tensor": [[8.3, 0, 0], [0, 8.3, 0], [0, 0, 3.59]], "electronic_permittivity_tensor": [[2.69, 0, 0], [0, 2.69, 0], [0, 0, 2.89]], "born_charges_e": [{"site": "U", "mean": 4.98, "tensor": [[4.82, 0, 0], [0, 4.82, 0], [0, 0, 5.31]]}, {"site": "O", "mean": -1.12, "tensor": [[-0.53, 0, 0], [0, -0.53, 0], [0, 0, -2.29]]}, {"site": "F", "mean": -1.37, "tensor": [[-1.88, 0, 0], [0, -1.88, 0], [0, 0, -0.36]]}], "infrared_active_frequencies_cm-1": [212, 219, 246, 968], "permittivity_that_each_adds": [0.05, 0.75, 2.99, 0.18], "other_optical_frequencies_cm-1": [90, 197, 441, 938], "highest_polar_longitudinal_frequency_cm-1": 1054}, "ground_state": {"method": "r²SCAN+rVV10", "program": "dft", "energy_above_hull_meV_per_atom": 0, "magnetic_order": "none"}, "notes_on_the_results": {"notes": ["Of the 3.97 that the ions add to the mean permittivity, 2.99 comes from the vibration at 246 cm⁻¹ (kinetic energy 88% F and 11% U) and 0.75 from that at 219 cm⁻¹ (88% O and 12% U). The polar vibrations' mean frequency, weighted by what each adds and taken over inverse squares, is 245 cm⁻¹.", "The lowest optical vibration's kinetic energy is 100% F, and the highest one's 88% O and 12% U.", "The structure's symmetry forbids piezoelectricity.", "The remaining notes are on the crystal's structure and ground state.", "Learned potentials relaxed some other structures of this formula and put them higher, and DFT didn't calculate them, so one may still be lower."]}, "run_times": {"this_property": ["r²SCAN+rVV10 finite-difference Γ-point phonons with their ground state (5 atoms, 196 k-points): 54 s on 16 vCPUs (AMD EPYC).", "r²SCAN DFPT permittivity and Born charges with their ground state (5 atoms, 196 k-points): 33 s on 4 vCPUs (AMD EPYC).", "Together these used 17 vCPU-minutes."]}}